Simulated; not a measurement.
{"formula": "ErCuW2O8", "space_group": "P-1", "property": "electronic permittivity and Born charges", "method": {"name": "HSE06 perturbation theory, with the ions held, on the structure from r²SCAN", "program": "our DFT code", "known_error": "In our tests of HSE06 on 19 crystals without moments, the electronic permittivity was typically 2% from the measured one, and at worst 35% too low, but no tested crystal had 4f in the core."}, "notes": ["The indices and the reflectance, at normal incidence, hold well below the gap and above the vibrations, and the polarisability is by Clausius and Mossotti's relation. A single permittivity is a mean over directions, and the single index and the reflectance follow from the mean electronic permittivity. The principal indices are listed lowest first, and the birefringence is their spread.", "Tensors have x along a and y in the plane of a and b, and a Born tensor is that of the atom at its site's listed position, with a row for each direction of the field. An element's sites are numbered in the structure's order.", "The structure's stability wasn't tested in HSE06.", "The values leave out spin–orbit coupling.", "The remaining notes are on the crystal's structure and ground state.", "Er is calculated as trivalent, with its 4f electrons held in the core, so their moment and levels are left out. Its PAW file is pslibrary's, regenerated with an added f projector that was set by agreement with VASP.", "r²SCAN binds monovalent Cu in oxides too weakly against divalent Cu and the metal, by about 0.1 eV for each Cu atom in our test against measurement. So it makes Cu₂O unstable against CuO and Cu, though the real one is stable.", "r²SCAN puts Cu's and Ag's filled d levels too high, so such a compound's gap is typically 0.8 to 1.5 eV too narrow, and can close.", "The ground state's values with spin–orbit coupling are our DFT code's without it, plus the changes that VASP finds in r²SCAN, since our DFT code can't add it with our PAW files that hold 4f electrons in the core."], "caution": "Some of these results are doubtful; see the notes after them.", "values": {"electronic_permittivity": 4.42, "refractive_index": 2.1, "principal_refractive_indices": [1.978, 2.137, 2.186], "birefringence": 0.208, "reflectance_below_the_gap": 0.126, "electronic_polarisability_Å3_per_formula_unit": 19.3, "electronic_permittivity_tensor": [[4.73, -0.09, -0.02], [-0.09, 4.51, 0.25], [-0.02, 0.25, 4.02]], "born_charges_e": [{"site": "Er", "mean": 4.77, "tensor": [[3.96, 0.7, -0.77], [0.29, 5.57, 0.22], [0.74, 0.6, 4.78]]}, {"site": "Cu", "mean": 0.9, "tensor": [[0.93, 0.37, 0.21], [0.24, 1.03, 0.19], [0.15, -0.02, 0.72]]}, {"site": "W", "mean": 5.85, "tensor": [[6.74, 0.25, 0.12], [-0.08, 5.35, 0.19], [-0.2, -0.1, 5.46]]}, {"site": "O1", "mean": -2.11, "tensor": [[-1.42, -0.96, 0.31], [-0.54, -3.32, 1.12], [0.14, 1.31, -1.59]]}, {"site": "O2", "mean": -2.5, "tensor": [[-3.11, 1.09, -0.48], [1.09, -1.87, -0.37], [-0.17, -0.29, -2.52]]}, {"site": "O3", "mean": -1.92, "tensor": [[-2.74, 0.05, 1.11], [0.22, -1.55, -0.05], [0.94, 0.12, -1.46]]}, {"site": "O4", "mean": -2.16, "tensor": [[-1.92, -0.96, -0.78], [-0.96, -1.91, -1.1], [-1.15, -1.33, -2.65]]}]}, "structure": {"cell": {"a": 5, "b": 5.997, "c": 5.982, "alpha": 109.71, "beta": 91.67, "gamma": 113.66}, "sites": [["Er", "1a", 0, 0, 0], ["Cu", "1f", 0.5, 0, 0.5], ["W", "2i", 0.2437, 0.4808, 0.6731], ["O", "2i", 0.0054, 0.2538, 0.7901], ["O", "2i", 0.0334, 0.6953, 0.6705], ["O", "2i", 0.4554, 0.2955, 0.525], ["O", "2i", 0.4869, 0.2628, 0.0689]], "relaxed_in": "r²SCAN", "starting_structure": "a calculated one from the Materials Project"}, "ground_state": {"method": "r²SCAN", "program": "our DFT code", "energy_above_hull_meV_per_atom": 23, "magnetic_order_without_4f_moments": "none"}, "notes_on_the_results": {"notes": ["Where the gap without exact exchange is narrow or closed, as it is here, HSE06's electronic permittivity can be far off.", "The remaining notes are on the crystal's structure and ground state.", "Another structure of this formula, one from the Materials Project in space group P2/c, lies 9 meV per atom below the crystal."]}, "run_times": {"this_property": ["Our DFT code, HSE06 single point (12 atoms, 64 k-points): 1.8 min on 16 vCPUs (Intel Xeon).", "Our DFT code, HSE06 DFPT permittivity and Born charges with their ground state (12 atoms, 64 k-points): 10 min on 16 vCPUs (Intel Xeon).", "Together these used 3.2 vCPU-hours."]}}